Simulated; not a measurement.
{"formula": "Gd2CCl", "space_group": "R-3m", "property": "relaxed structure and formation energy", "method": {"name": "r²SCAN", "program": "dft", "known_error": "On compounds other than oxides and halides in our tests, it missed measured formation enthalpies by 0.06 eV per atom and volumes by 1.6% on average. Its competing phases and elements may have used any of our builds. Put on one zero, their energies agreed within 0.13 meV per atom in nine of ten, but about one magnetic run in fifty ended in another state."}, "notes": ["A learned potential took the relaxation's first steps, and DFT finished it. No distortion of lower symmetry was looked for, except any that an order of spins or orbitals brings, so the crystal may be unstable against one.", "The hull is built from a list of measured and predicted phases of these elements, in the same method. Most of those were relaxed by a learned potential and then loosely by DFT, which in a few left the potential's cell as it was.", "The states at the Fermi level are averaged over about 0.1 eV.", "r²SCAN can choose the wrong magnetic order in a metal."], "caution": "Some of these results are doubtful; see the notes after them.", "values": {"formation_energy_eV_per_atom": -1.277, "energy_above_hull_meV_per_atom": 0, "cohesive_energy_eV_per_atom": 5.52, "band_gap_eV": 0.0, "states_at_fermi_level_per_eV_per_atom": 0.24, "unenhanced_sommerfeld_coefficient_mJ_per_K2_per_mol_of_atoms": 0.57, "density_g_per_cm3": 7.41, "volume_Å3_per_atom": 20.28, "magnetic_order": "ferromagnetic", "kind_of_order_is_decided_in_this_method": false, "net_moment_μB_per_formula_unit": 14.63, "dimensions_of_bonding": 3, "is_polar": false, "nearest_neighbours_Å": {"Gd–C": 2.5, "Gd–Cl": 3.02}, "neighbours": {"Gd": "3 C at 2.50 Å, 3 Cl at 3.02 Å and 3 Gd at 3.35 Å [GdC₃Cl₃ octahedron, angles 76 to 96°]", "C": "6 Gd at 2.50 Å", "Cl": "6 Gd at 3.02 Å"}, "lowest_mixture_of_other_formulas": [{"formula": "Gd4C2Cl3", "space_group": "Pnma", "share_of_atoms": 0.75, "formation_energy_eV_per_atom": -1.544, "structure_is_from": "the Materials Project"}, {"formula": "Gd2C", "space_group": "R-3m", "share_of_atoms": 0.25, "formation_energy_eV_per_atom": -0.334, "structure_is_from": "the Materials Project"}], "energy_above_that_mixture_meV_per_atom": -35}, "structure": {"cell": {"a": 3.698, "c": 20.541}, "sites": [["Gd", "6c", 0, 0, 0.2705], ["C", "3a", 0, 0, 0], ["Cl", "3b", 0, 0, 0.5]], "relaxed_in": "r²SCAN", "before_relaxation": {"source": "a calculated one from the Materials Project", "space_group": "R-3m", "cell": {"a": 3.697, "c": 20.573}, "sites": [["Gd", "6c", 0, 0, 0.2705], ["C", "3a", 0, 0, 0], ["Cl", "3b", 0, 0, 0.5]]}}, "measured": ["The measured magnetic order is antiferromagnetic, at 2 K, by magnetometry, on a polycrystal (Lee et al., Nature Communications, 2020).", "The measured Néel temperature is 30 K, by magnetometry, on a polycrystal (Lee et al., Nature Communications, 2020).", "A real order can be non-collinear, or repeat over a longer distance than any of the few arrangements that are calculated."], "notes_on_the_results": {"notes": ["Through its 3 C and 3 Cl, Gd shares edges with 12 Gd, and corners with 6 Gd (Gd–C/Cl–Gd 180°).", "The formation energy is relative to ferromagnetic hcp Gd, graphite and Cl₂ molecules.", "Another structure of this formula, one built by analogy with a form of Gd₂CBr, in space group P6_3/mmc, lies 2 meV per atom below the crystal, which counts as a tie, and has nearly the same volume.", "The relaxed crystal is itself among the listed phases, one from the Materials Project, and the Materials Project or the COD lists a sample in its space group.", "The magnetic order is undecided, since the lowest states are too close to rank with confidence.", "Its electrons could fill whole bands, but these overlap the next by at least 1.67 eV."]}, "run_times": {"relaxation_and_ground_state": ["r²SCAN single point, 7 runs (spin-polarised): from 7 s (4 atoms, 196 k-points) to 11 s (4 atoms, 578 k-points, light settings) on 4 vCPUs (AMD EPYC), summing to 63 s.", "r²SCAN single point, 8 runs (spin-polarised): from 8 s (8 atoms, 392 k-points, light settings) to 53 s (16 atoms, 784 k-points) on 16 vCPUs (AMD EPYC), summing to 2.2 min.", "r²SCAN relaxation (4 atoms, 500 k-points, spin-polarised, 6 steps): 16 s on 4 vCPUs (AMD EPYC).", "r²SCAN relaxation, 3 runs (spin-polarised): from 17 s (4 atoms, 2,916 k-points, 5 steps) to 22 s (16 atoms, 120 k-points, 4 steps) on 16 vCPUs (AMD EPYC), summing to 59 s.", "r²SCAN single point with band energies (4 atoms, 3,136 k-points, bands at 300 k-points, spin-polarised): 15 s on 16 vCPUs (AMD EPYC).", "Together these used 60 vCPU-minutes."]}}